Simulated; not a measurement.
{"formula": "PaBrCl3", "space_group": "C2/m", "property": "refractive index and optical absorption", "method": {"name": "r²SCAN+rVV10 by independent particles, moved to HSE06's gap, without excitons, local fields, phonons or spin–orbit coupling", "program": "dft", "known_error": "We have no test on magnets, and in our tests on 54 other crystals with direct gaps over 1.2 eV, it missed the refractive index measured below the gap by 3% on average."}, "notes": ["Spin–orbit coupling, which is left out, splits a partly filled f shell, and may change the gap and this spectrum markedly.", "The onsets share the error of HSE06's gap. We have no test on such magnets, and in our tests on four magnetic dioxides of actinides HSE06 missed the measured gap by 0.3 eV on average.", "Coordinates of k are in the reciprocal axes of the conventional cell.", "The remaining notes are on the crystal's structure and ground state.", "Few compounds of Pa have been made, so a missing competing phase is likelier than usual.", "A partly filled 5f shell has several states in r²SCAN, and a calculation can end in one that is up to 0.1 eV per atom above the lowest, with another gap and another ranking of the magnetic orders. An order of the 5f electrons can distort a crystal far more here than it really does: in our tests it strained a cubic one by 3.5%.", "r²SCAN puts the filled 5f levels of protactinium too high and the empty ones too low, so the real gap may be much wider than r²SCAN's, as it was by 1.5 to 2 eV in our tests of three dioxides.", "With spin–orbit coupling a gap in r²SCAN+rVV10 is usually too narrow, so it needn't be nearer the real one than the gap without.", "r²SCAN+rVV10 can choose the wrong magnetic order, or give one to a crystal that really has none."], "caution": "Some of these results are doubtful; see the notes after them.", "values": {"refractive_index_at_long_wavelengths": 1.93, "electronic_permittivity": 3.71, "refractive_index_at_589_nm": 1.97, "refractive_index_at_589_nm_by_polarisation": {"perpendicular to the bc plane": 1.93, "along b": 1.96, "along c": 2.01}, "birefringence_at_long_wavelengths": 0.077, "birefringence_at_589_nm": 0.087, "abbe_number": 31, "onset_of_direct_absorption_at_1_per_μm_eV": 3.4, "onset_above_band_gap_eV": 0.36, "onset_of_direct_absorption_at_10_per_μm_eV": 5.28, "direct_absorption_at_589_nm_per_μm": 0, "efficiency_of_an_ideal_solar_cell_0.5_μm_thick_by_direct_absorption_percent": 1.5}, "structure": {"cell": {"a": 11.463, "b": 8.371, "c": 8.618, "beta": 138.49}, "sites": [["Pa", "4i", 0.1257, 0, 0.3695], ["Br", "4i", 0.2145, 0, 0.7757], ["Cl", "4i", 0.1954, 0, 0.1328], ["Cl", "8j", 0.0532, 0.312, 0.3184]], "relaxed_in": "r²SCAN+rVV10", "starting_structure": "a calculated one from the Open Quantum Materials Database"}, "ground_state": {"method": "r²SCAN+rVV10", "program": "dft", "energy_above_hull_meV_per_atom": 4, "magnetic_order": "antiferromagnetic"}, "notes_on_the_results": {"notes": ["Every transition is moved up by 2.18 eV, which makes the least direct gap 3.06 eV, as in HSE06. That is also its band gap, to within 0.02 eV.", "The transition across r²SCAN+rVV10's least direct gap, at a point near k = (0.68, 0, 0.01), is forbidden or nearly so: its Kane energy 2|p|²/m is under 0.01 eV. No transition at that point up to 3.0 eV higher has a mean Kane energy of 1 eV.", "Direct absorption that is under 1 per μm, but can still matter in a thick piece, begins at the least direct gap of 3.06 eV.", "Some polarisation reaches 1 per μm at 3.37 eV, and at 3.95 eV all of them do, a spread of 0.57 eV. The first polarisation lies along b and the last at 27° from a, 90° apart. In between, the strongest absorption falls back to 0.02 per μm, at 3.50 eV.", "Up to 10 eV, the mean ε₂, smoothed by 0.1 eV, has peaks of 0.22 at 3.7 eV, 0.17 at 4.7 eV, 3.1 at 6.3 eV and 4.8 at 9.5 eV.", "Sunlight (AM1.5G) offers 1.7 mA/cm² above the band gap of 3.04 eV, of which a film 500 nm thick on a mirror, with no reflection at its front, absorbs 0.6. With only the radiative loss of a perfect absorber with that gap, a film's efficiency would be 1.5%. That is as uncertain as the absorption near the edge.", "The shift exceeds the gap that it corrects, so the strength of the absorption near the edge is uncertain. Where that absorption is strong, the index is uncertain too, even at long wavelengths. In a magnet one shift for all transitions is crude, and those within an ion's own shell, which colour many such crystals, are missing. With Pa, spin–orbit coupling could lower the edge by anything from almost nothing to about 1.2 eV, and no value from this spectrum is corrected for that. If p, d or f levels of Pa form a band edge, spin–orbit coupling mixes them, which can brighten a weak or forbidden transition, though not one that parity forbids, and can shrink the spread between polarisations. r²SCAN+rVV10 misplaces the f levels of Pa, so the transitions from or to them are unreliable.", "The remaining notes are on the crystal's structure and ground state.", "The ground state's moments on protactinium are the spins alone, without the orbital moments that spin–orbit coupling brings. The real moments on protactinium, and their order, may be quite different, or they may vanish."]}, "run_times": {"this_property": ["HSE06 single point with band energies, 2 runs (10 atoms, 3×3×3 k-mesh, bands at 9 k-points, spin-polarised): 3.6 to 13 min each on 16 vCPUs.", "PBEsol+U single point, 2 runs (10 atoms, 12 k-points, spin-polarised): 12 to 14 s each on 4 vCPUs (Intel Xeon).", "PBEsol+U search for the lowest filling of the orbitals (10 atoms, 12 k-points, spin-polarised, light settings): 26 s on 4 vCPUs (Intel Xeon).", "r²SCAN+rVV10 single point with independent-particle optics, 2 runs (10 atoms, 180 k-points, spin-polarised): 81 s (1 k-point for the optics, 40 empty bands) and 16 min (74 empty bands, k·p interpolation between the k-points) on 16 vCPUs (Intel Xeon).", "Together these used 9.1 vCPU-hours."]}}